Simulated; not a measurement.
{"formula": "RhSn2", "space_group": "Cmce", "property": "electric field gradients and quadrupole couplings", "method": {"name": "r²SCAN", "program": "dft", "known_error": "In our tests on 74 crystals, 83 quadrupole couplings of various elements lay typically 10% from the measured ones, and within 25% four times in five, though small ones can be far off."}, "notes": ["The gradients are for atoms at rest. Vzz is the tensor's principal value of largest size. A site's number counts its element's sites in the structure's order.", "Spin–orbit coupling is left out, which can move the gradients at and beside Sn. In our tests it moved some heavy elements' by next to nothing, and Bi's in Bi₂Se₃ by over half."], "caution": "Some of these results are doubtful; see the notes after them.", "structure": {"cell": {"a": 12.292, "b": 6.325, "c": 6.328}, "sites": [["Rh", "8d", 0.118, 0, 0], ["Sn", "8e", 0.25, 0.247, 0.25], ["Sn", "8f", 0, 0.1636, 0.6634]], "relaxed_in": "r²SCAN", "starting_structure": "a calculated one from the Materials Project"}, "values": {"sites": {"Rh": {"Vzz_1e21_V_per_m2": -0.82, "asymmetry": 0.2, "Vzz_axis": "along a (towards a neighbouring Rh)"}, "Sn1": {"Vzz_1e21_V_per_m2": -5.38, "asymmetry": 0.08}, "Sn2": {"Vzz_1e21_V_per_m2": -12.3, "asymmetry": 0.2}}}, "ground_state": {"method": "r²SCAN", "program": "dft", "energy_above_hull_meV_per_atom": 0, "magnetic_order": "none"}, "notes_on_the_results": {"notes": ["By Löwdin's projections, Rh's d orbitals hold 8.51 electrons, and dxy + dx²−y² − (dxz + dyz)/2 − dz² is +0.02, with z along the axis of Vzz. These counts move charge from anions to cations, so they compare only between sites with like neighbours, and to about 0.03 electron. A positive imbalance makes Vzz more positive, but uneven p orbitals, which aren't counted, often outweigh it.", "At Sn1 and Sn2, a coarser mesh of k-points may change the gradient by up to a quarter, or by 0.04 × 10²¹ V/m² where it is small."]}, "run_times": {"this_property": ["r²SCAN single point with electric field gradients, 2 runs (12 atoms): 8 s (360 k-points) and 17 s (768 k-points) on 16 vCPUs.", "r²SCAN single point (12 atoms, 360 k-points): 11 s on 16 vCPUs (AMD EPYC).", "Together these used 9.6 vCPU-minutes."]}}